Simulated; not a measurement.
{"formula": "CsZr2(AsO4)3", "space_group": "R-3c", "property": "elastic stiffness", "method": {"name": "r²SCAN, from the stresses under strains of about 1% with the atoms relaxed, at 0 K", "program": "dft", "known_error": "In our tests of r²SCAN on semiconductors and insulators without moments, the bulk modulus was typically 6% from the measured one (167 crystals), and the shear modulus 4%, mostly too high (57)."}, "notes": ["The constants are the independent ones, in Voigt's notation, with x along a and y in the plane of a and b.", "The first three moduli are a polycrystal's, as Hill's means of Reuss's and Voigt's bounds, and they give the sound speeds and the Debye temperature. The hydrostatic bulk modulus is a single crystal's, in the limit of zero pressure. The minimum conductivity is Cahill's estimate of what vibrations alone would carry in the same solid fully disordered, at high temperature, and isn't the crystal's.", "An elastically stable crystal can still have unstable vibrations.", "The remaining notes are on the crystal's structure and ground state.", "The gap in r²SCAN is typically 20 to 30% too narrow, by our tests."], "values": {"bulk_modulus_GPa": 90.1, "shear_modulus_GPa": 41.0, "young_modulus_GPa": 107, "poisson_ratio": 0.3, "elastically_stable": true, "elastic_constants_GPa": {"C11": 115, "C12": 53.5, "C13": 86.3, "C33": 182, "C44": 67.7, "C14": -11.5}, "density_g_per_cm3": 4.09, "hydrostatic_bulk_modulus_GPa": 84.1, "bulk_modulus_bounds_GPa": [84.1, 96.0], "shear_modulus_bounds_GPa": [36.3, 45.6], "universal_anisotropy_index": 1.4, "bulk_over_shear_modulus": 2.2, "young_moduli_along_x_y_z_GPa": [69.1, 69.1, 93.4], "linear_compressibilities_along_x_y_z_per_TPa": [6.08, 6.08, -0.27], "longitudinal_sound_speed_km_per_s": 5.94, "transverse_sound_speed_km_per_s": 3.16, "mean_sound_speed_km_per_s": 3.53, "debye_temperature_K": 413, "minimum_lattice_thermal_conductivity_W_per_m_K": 1.1}, "structure": {"cell": {"a": 8.919, "c": 25.865}, "sites": [["Cs", "6b", 0, 0, 0], ["Zr", "12c", 0, 0, 0.1513], ["As", "18e", 0.2765, 0, 0.25], ["O", "36f", 0.0314, 0.1998, 0.8966], ["O", "36f", 0.0738, 0.2135, 0.1997]], "relaxed_in": "r²SCAN", "starting_structure": "a calculated one from the Materials Cloud three-dimensional crystals database, as copied in the data set Massive Atomic Diversity"}, "ground_state": {"method": "r²SCAN", "program": "dft", "energy_above_hull_meV_per_atom": 0, "magnetic_order": "none"}, "run_times": {"this_property": ["r²SCAN relaxation in a fixed cell for the elastic constants, 5 runs (36 atoms, 50 k-points): from 12 s (1 step) to 60 s (7 steps) on 16 vCPUs (AMD EPYC), summing to 3.2 min."]}}